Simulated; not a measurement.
{"step": "SiCl2F* → SiCl2* + F*", "face": "MnP-type RhSi(011)", "about": "Part of a network of reactions for the thermal atomic layer deposition of RhSi on itself. The slab was cut from the crystal at rev-vdW-DF2's lattice (a = 5.570, b = 3.107, c = 6.393 Å), and is 7.0 Å thick, with its lowest 50% of atoms held and Si outermost. In rev-vdW-DF2 it had the lowest surface energy of 38 endings of 9 low-index faces that aren't polar, each in its smallest cell, at chemical potentials midway between those of the film's equilibria with its two neighbouring solids. In rev-vdW-DF2's tests of this slab with Cl, CO and an adatom, a finer k-mesh than the energies' moved an energy of adsorption by up to 0.02 eV (1.2%), and more held layers by 0.05 eV (3.8%), where the percentages are of those energies' mean size. The film is taken to be this form of the crystal, though it may grow in another, or be amorphous.", "method": "Plane-wave PAW DFT in our DFT code. rev-vdW-DF2 made the structures and vibrations, from starts that learned potentials proposed, and r²SCAN+rVV10, optB88-vdW and RPBE are single points on those structures. optB88-vdW is close kin to rev-vdW-DF2, so their agreement shows little, and RPBE has no dispersion, so it binds large fragments too weakly. A star marks what is adsorbed. Each fragment is alone in its cell on a clean face, where a film that grows is crowded and rough. Energies are electronic, with no zero-point energy unless they say so. The slab is Rh48Si48, with its lowest 48 atoms held, in a cell of 1.58 nm² by 22.5 Å, with a dipole correction. Its k-mesh is 2×2 shifted for structures and 2×2 shifted for energies, which are extrapolated from a Gaussian smearing of 0.2 eV. Each energy had a search for lower electronic states. rev-vdW-DF2's also tested for a magnet, and the other methods have spin only where it found one. Wavenumbers are with the slab held still, so by the reduced mass the stretch of a bond to one of its atoms is too low, by up to about half where that atom is much the lighter. Reactants and products are each at their lowest found, and apart, from runs that aren't among those timed here. Atoms count as bonded within 1.22 times the sum of their covalent radii plus 0.1 Å, and hollows of different stacking aren't told apart.", "search": "The learned potential PET-MAD began 18 scans and 40 guesses with the bonds half made, and refined the lowest, which it also tried at 24 other places. Another learned potential climbed from 32 copies of the lowest tops. DFT tried 3 of the lowest paths, and a lower one may exist. Moves between sites and conformers are taken to be faster than the step. One calculator jumped between all these structures, which is the likely cause of any warning on its trajectory's energy.", "known_errors": ["Against 15 barriers of small molecules on Ru, Rh, Ir and NiAl, derived from measurements (three are those of functionals that match molecular beams, one of them RPBE), the mean absolute error was 0.41 eV (46% of the mean size) in rev-vdW-DF2, 0.50 (55%) in r²SCAN+rVV10, 0.35 (39%) in optB88-vdW and 0.16 (18%) in RPBE. On average rev-vdW-DF2 put the 7 from the gas 0.56 eV (77%) too low, the 5 splittings on the surface 0.29 eV (31%) too low and the 3 recombinations 0.28 eV (22%) too high. In rev-vdW-DF2, 29 differences between them of over 0.2 eV (0.87 on average) were 58% off, and 86% had the right sign. So rev-vdW-DF2 missed our pass mark (0.2 eV and 25%, with differences under 50% off and 85% right in sign). RPBE met it. Trends between faces are barely tested. No measured case had a halogen, a precursor or a large ligand, or was on Mo or a silicide.", "A random 162 steps were searched again on PET-MAD alone, about three times as hard and from another seed. In rev-vdW-DF2 its top was over 0.1 eV lower (about 14% of a typical barrier) in 24, and that much higher in 11. Only 10 of the lower ones were converged saddles that lead to the products, and those were at most 0.5 eV lower.", "As a test of the program alone, VASP made r²SCAN+rVV10 single points on the same structures for 1099 steps of smaller fragments without spin. Its barriers differed from our DFT code's by a mean 0.004 eV (0.6% of their mean size), and by at most 0.03."], "outcome": "The top is a saddle that was converged on DFT's forces, with a negative curvature along its mode. DFT relaxations from its two sides gave the structures before and after it. Those could stop at 0.05 eV/Å, so either may be a shelf and no true minimum.", "top_above_the_reactants_eV": {"r²SCAN+rVV10": 0.33, "optB88-vdW": 0.32, "RPBE": 0.26}, "reaction_energy_eV": {"rev-vdW-DF2": -0.5, "r²SCAN+rVV10": -0.49, "optB88-vdW": -0.48, "RPBE": -0.62, "range": "0.14 eV, 27% of their mean size (0.02 eV without RPBE)", "signs": "agree"}, "rates": {"about": "By transition-state theory, at kT/h over the highest in free energy of the top and the two sides, with no tunnelling, diffusion or count of equivalent paths. Where two fragments meet, a constant is per site, and is to be multiplied by both coverages. The adsorbate's atoms vibrate harmonically on a rigid slab, with imaginary modes and those under 50 cm⁻¹ raised to that, which understates the entropy of what is loosely bound.", "°C": [200, 300, 400], "forward": {"rev-vdW-DF2_zero_point_change_to_the_top_eV": -0.03, "rev-vdW-DF2_prefactor_over_the_top_at_300_°C_per_s": "2.8e+12", "log10_rate_constant_per_s": {"rev-vdW-DF2": [9.8, 10.3, 10.6], "r²SCAN+rVV10": [9.2, 9.8, 10.2], "optB88-vdW": [9.3, 9.9, 10.3], "RPBE": [9.9, 10.4, 10.7], "range": [0.7, 0.6, 0.5], "range_without_RPBE": [0.6, 0.5, 0.4]}}, "backward": {"rev-vdW-DF2_zero_point_change_to_the_top_eV": -0.01, "rev-vdW-DF2_prefactor_over_the_top_at_300_°C_per_s": "2.6e+12", "log10_rate_constant_per_s": {"rev-vdW-DF2": [4.3, 5.7, 6.7], "r²SCAN+rVV10": [3.8, 5.3, 6.4], "optB88-vdW": [4.1, 5.5, 6.6], "RPBE": [3.2, 4.8, 6.0], "range": [1.1, 0.9, 0.7], "range_without_RPBE": [0.5, 0.4, 0.3]}}}, "in_rev-vdW-DF2": {"apart": {"SiCl2F*": "Si to 2 Rh", "SiCl2*": "Si to 2 Rh", "F*": "F to 1 Si"}, "along_the_path": {"before": {"eV_against_the_top_on_the_structures_mesh": -0.32, "parting_F1–Si2_Å": 1.61, "bonded": "Si to 1 Rh; Cl to 1 Si"}, "top": {"eV_against_the_top_on_the_structures_mesh": 0.0, "parting_F1–Si2_Å": 2.04, "bonded": "F to 1 Si; Si to 1 Rh and 1 Si"}, "after": {"eV_against_the_top_on_the_structures_mesh": -0.86, "parting_F1–Si2_Å": 3.68, "bonded": "F to 1 Si; Si to 2 Rh"}}, "at_the_top": {"bonds_to_the_slab_Å": {"F1–Si(s)": [1.81], "Si2–Rh(s)": [2.26], "Si2–Si(s)": [2.88]}, "own_bonds_Å": {"F1–Si2": 2.04, "Si2–Cl3": 2.07, "Si2–Cl4": 2.08}, "bader_charge_e": -0.3, "bader_charges_e": {"F1": -0.88, "Si2": 2.01, "Cl3": -0.72, "Cl4": -0.71}, "work_function_eV": {"clean": 4.84, "with_it": 4.94}, "d_band_centre_of_the_bonded_atoms_when_clean_eV": -2.05, "largest_move_of_a_slab_atom_Å": 0.14, "wavenumbers_cm-1": "166i 34 62 76 122 134 190 211 261 427 509 533", "structure_Å": "F1 0.00 0.00 1.86; Si2 -1.99 0.18 1.46; Cl3 -2.10 1.95 2.52; Cl4 -2.58 -1.27 2.83; Si(s) 0.57 0.00 0.14; Rh(s) -1.73 -0.33 -0.73"}}, "run_times": ["a search for a fragment's poses with the learned potential PET-MAD (100 atoms): 254 s on 16 vCPUs (AMD EPYC).", "a search for a step's saddles with the learned potential PET-MAD (100 atoms): 682 s on 16 vCPUs (AMD EPYC).", "rev-vdW-DF2 search for a saddle and its ends in our DFT code, with the learned potential PET-MAD choosing the steps (100 atoms): 2,279 s on 16 vCPUs (AMD EPYC).", "rev-vdW-DF2 relaxation of a slab in our DFT code (96 atoms): 34 s on 16 vCPUs (AMD EPYC).", "rev-vdW-DF2 single point on a slab in our DFT code, with a search for lower electronic states, 3 runs (96 to 100 atoms): 20 to 224 s each on 16 vCPUs (AMD EPYC).", "r²SCAN+rVV10 single point on a slab in our DFT code, with a search for lower electronic states, 2 runs (96 to 100 atoms): 98 to 181 s each on 16 vCPUs (AMD EPYC).", "optB88-vdW single point on a slab in our DFT code, with a search for lower electronic states, 2 runs (96 to 100 atoms): 34 to 35 s each on 16 vCPUs (AMD EPYC).", "RPBE single point on a slab in our DFT code, with a search for lower electronic states, 2 runs (96 to 100 atoms): 19 to 21 s each on 16 vCPUs (AMD EPYC).", "searches for saddles and their ends with a learned potential, and not DFT (100 atoms): 17 s on one shared H100.", "rev-vdW-DF2 force constants of an adsorbate by finite differences in our DFT code (100 atoms): 457 s on 16 vCPUs (AMD EPYC)."]}